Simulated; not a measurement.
{"formula": "Pa2TeO8", "space_group": "C2/m", "property": "spin–orbit splittings at the band edges", "method": {"name": "r²SCAN with spin–orbit coupling", "program": "dft", "known_error": "In our tests on 11 semiconductors with no atom heavier than tellurium, r²SCAN's split-off energies were typically 5% under the measured ones (in Carrier and Wei, arXiv:cond-mat/0403409), while its gaps are usually too narrow, and its spin splittings have had only one test against measurement (Sakano et al., arXiv:1205.3005)."}, "notes": ["The bands, and so the gap, were made self-consistent with spin–orbit coupling, with no atom moved.", "The crystal has an inversion, which with time reversal keeps every level twofold, so no band's spins are split.", "Coordinates of k are in the reciprocal axes of the conventional cell.", "The remaining notes are on the crystal's structure and ground state.", "Few compounds of Pa have been made, so a missing competing phase is likelier than usual.", "Where empty 5f levels set the gap, that in r²SCAN can be far narrower than a hybrid functional's, and we haven't tested it against measurement."], "structure": {"cell": {"a": 9.177, "b": 7.05, "c": 4.637, "beta": 108.8}, "sites": [["Pa", "4i", 0.3361, 0, 0.6558], ["Te", "2a", 0, 0, 0], ["O", "4i", 0.1319, 0, 0.7634], ["O", "4i", 0.4229, 0, 0.2038], ["O", "8j", 0.1358, 0.1868, 0.2571]], "relaxed_in": "r²SCAN", "starting_structure": "a calculated one from the Alexandria database"}, "values": {"r²SCAN_gap_without_the_coupling_eV": 2.55, "r²SCAN_gap_with_the_coupling_eV": 2.56, "valence_top_at": "zone-boundary point k = (0, 0, 0.5)", "conduction_bottom_at": "zone-boundary point k = (1, 0, −0.5)", "valence_spin_splitting_meV": 0, "valence_spin_splitting_coefficient_α_eV_Å": 0, "conduction_spin_splitting_meV": 0, "conduction_spin_splitting_coefficient_α_eV_Å": 0}, "ground_state": {"method": "r²SCAN", "program": "dft", "energy_above_hull_meV_per_atom": 0, "magnetic_order": "none"}, "notes_on_the_results": {"notes": ["Without the coupling, neither edge is a threefold level that lies clear of the other bands, so no split-off energy is given."]}, "run_times": {"this_property": ["r²SCAN+SOC single point with band energies (11 atoms, 75 k-points, with a search for the band edges over many further k-points): 14 s on 16 vCPUs (Intel Xeon)."]}}